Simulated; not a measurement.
{"formula": "LaAuO3", "space_group": "Pbcm", "property": "band gap under pressure", "method": {"name": "r²SCAN, from cells of slightly less and more volume with the shape and atoms relaxed, at 0 K", "program": "dft", "known_error": "In our tests of r²SCAN on nine mostly stiff crystals without moments, the gap's dE/d ln V was on average 1.0 eV from the measured one and its dE/dP 7 meV per GPa, though a soft crystal's error per GPa can be many times that."}, "notes": ["The slopes leave out spin–orbit coupling, which can change them.", "The remaining notes are on the crystal's structure and ground state.", "In our tests on compounds of Rh, Ir, Pd, Pt or Au with oxygen or a halogen, the gap in r²SCAN was typically 30 to 50% narrower than HSE06's, which may itself be too wide."], "values": {"gap_slope_with_pressure_meV_per_GPa": 15.2, "gap_slope_with_log_volume_eV": -1.7, "least_direct_gap_slope_with_log_volume_eV": -1.69, "hydrostatic_bulk_modulus_GPa": 111}, "structure": {"cell": {"a": 4.045, "b": 13.111, "c": 5.705}, "sites": [["La", "4d", 0.235, 0.0818, 0.25], ["Au", "4d", 0.428, 0.8295, 0.25], ["O", "4c", 0.3311, 0.25, 0], ["O", "8e", 0.2438, 0.5795, 0.5061]], "relaxed_in": "r²SCAN", "starting_structure": "a measured one from the Crystallography Open Database"}, "ground_state": {"method": "r²SCAN", "program": "dft", "energy_above_hull_meV_per_atom": 0, "band_gap_eV": 2.25, "band_gap_with_spin_orbit_eV": 2.2, "magnetic_order": "none"}, "notes_on_the_results": {"notes": ["With 2% less and more volume (steps of 0.02 in ln V), and the shape and atoms relaxed, the pressure changes by +2.32 and −2.14 GPa, which is a bulk modulus of 111 GPa. Each 1% of volume changes a by 0.48%, b by 0.39% and c by 0.13%.", "The r²SCAN gap changes by +35 meV when squeezed and by −33 meV when stretched, so dE/d ln V is −1.70 eV and dE/dP is 15.2 meV per GPa.", "The gap stays direct, so the least direct gap has nearly the same slope."]}, "run_times": {"this_property": ["r²SCAN relaxation in a fixed cell, 6 runs (20 atoms, 140 k-points): from 16 s (3 steps) to 23 s (4 steps) on 16 vCPUs (AMD EPYC), summing to 1.9 min.", "r²SCAN single point with band energies, 2 runs (20 atoms, 32 k-points, bands at 37 k-points): 7 to 8 s each on 16 vCPUs (AMD EPYC).", "r²SCAN single point with band energies (20 atoms, 32 k-points, bands at 27 k-points): 20 s on 4 vCPUs (AMD EPYC).", "Together these used 35 vCPU-minutes."]}}